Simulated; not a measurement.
{"formula": "SiP", "space_group": "Cmc2_1", "property": "quasiparticle band gap", "method": {"name": "G₀W₀ from r²SCAN, without phonons or spin–orbit coupling", "program": "dft", "known_error": "In our tests on 44 semiconductors without heavy atoms, none an oxide, G₀W₀ from r²SCAN missed the measured band gap by 0.15 eV on average, and was more often too wide."}, "notes": ["The DFT code gives the quasiparticle levels, and our own scripts extrapolate them in plane waves and k-points and interpolate them onto a denser mesh of k-points.", "Coordinates of k are in the reciprocal axes of the conventional cell."], "caution": "Some of these results are doubtful; see the notes after them.", "structure": {"cell": {"a": 3.518, "b": 20.508, "c": 13.829}, "sites": [["Si", "4a", 0, 0.0599, 0], ["Si", "4a", 0, 0.1707, 0.0416], ["Si", "4a", 0, 0.202, 0.6129], ["Si", "4a", 0, 0.205, 0.4438], ["Si", "4a", 0, 0.4326, 0.9288], ["Si", "4a", 0, 0.4356, 0.0981], ["P", "4a", 0, 0.0004, 0.6401], ["P", "4a", 0, 0.1138, 0.3521], ["P", "4a", 0, 0.2311, 0.9018], ["P", "4a", 0, 0.3106, 0.6423], ["P", "4a", 0, 0.3444, 0.1897], ["P", "4a", 0, 0.4589, 0.3993]], "relaxed_in": "r²SCAN+rVV10", "starting_structure": "a measured one from the Crystallography Open Database"}, "values": {"band_gap_eV": 2.09, "gap_type": "indirect", "valence_top_at": "Γ", "conduction_bottom_at": "near k = (0.36, 0.93, 0)", "least_direct_gap_eV": 2.24, "least_direct_gap_at": "Γ", "numerical_error_eV": 0.06, "quasiparticle_weight_at_valence_top": 0.77, "quasiparticle_weight_at_conduction_bottom": 0.79, "gap_between_the_same_states_in_r²SCAN_eV": 1.46, "gap_between_the_same_states_with_bare_exchange_eV": 6.6}, "measured": ["Measured: band gap 1.71 eV."], "ground_state": {"method": "r²SCAN+rVV10", "program": "dft", "energy_above_hull_meV_per_atom": 0, "band_gap_eV": 1.41, "magnetic_order": "none"}, "notes_on_the_results": {"notes": ["Those differ slightly, which adds to the error of any difference between the runs, and can by itself fail a check.", "G₀W₀ starts from r²SCAN without rVV10, whose gap on this structure is 1.44 eV.", "On 20 k-points, with the screening and the empty bands cut off at 100 eV, G₀W₀'s gap is an unconverged 1.99 eV. Extrapolating the mesh, from 10 and 20 points, changes that by −0.01 eV. Extrapolating the basis, by runs with harder PAW files and cutoffs of up to 260 eV on a coarser mesh, and by a remainder that is fitted to higher cutoffs in small cells, changes it by +0.11 eV. An edge lies between the mesh's points, where the correction is interpolated. The numerical error is about ±0.06 eV, mostly from the basis."]}, "run_times": {"this_property": ["G₀W₀@r²SCAN quasiparticle energies with their ground state, 2 runs (24 atoms, 1,187 bands, 100 eV screening cutoff): 87 s (10 k-points) and 2.0 min (20 k-points) on 16 vCPUs (AMD EPYC).", "G₀W₀@r²SCAN quasiparticle energies with their ground state (24 atoms, 3 k-points, 1,187 bands, 100 eV screening cutoff): 53 s on 4 vCPUs (AMD EPYC).", "G₀W₀@r²SCAN quasiparticle energies with their ground state (24 atoms, 3 k-points, 1,273 bands, 105 eV screening cutoff): 18 min on 4 vCPUs (AMD EPYC).", "G₀W₀@r²SCAN quasiparticle energies with their ground state (24 atoms, 3 k-points, 2,455 bands, 165 eV screening cutoff): 9.3 min on 16 vCPUs (AMD EPYC).", "G₀W₀@r²SCAN quasiparticle energies with their ground state (24 atoms, 3 k-points, 4,803 bands, 260 eV screening cutoff): 24 min on 60 vCPUs (Intel Xeon).", "r²SCAN+rVV10 single point with band energies (24 atoms, 20 k-points, bands at 7 k-points): 13 s on 4 vCPUs (AMD EPYC).", "Together these used 28 vCPU-hours."]}}